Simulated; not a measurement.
{"title": "Diffusion of O through TiAl, as an interstitial", "series": ["Light impurities in TiAl, between the sites", "O in intermetallic compounds, between the sites"], "method": "Plane-wave PAW DFT in VASP 6.6.1, in a neutral periodic cell of the ideal crystal, of fixed size, with no spin–orbit coupling. The supercells have no spin, though PBEsol tested the guest's main structures for a moment. The learned potentials PET-MAD-S 1.6 and PET-OMat-S 1.0 proposed structures and shaped the optimiser's steps, and give none of the values. r²SCAN relaxed them with quicker settings: a coarse 2×2×2 k-mesh, a smearing of 0.2 eV, a cutoff of 400 eV, and softer PAW datasets, some with fewer semicore shells. Those also gave the guest's force constants, by central differences with the host held still. Its final energies are single points at 500 eV, with the recommended or harder datasets, on a 5×5×4 mesh in the coarse mesh's density (Harris's energy), extrapolated from a smearing of 0.1 eV to none. For those each structure was given any symmetry that it had within 0.1 Å, and stretched to those datasets' lattice, which was relaxed at 800 eV. r²SCAN+rVV10, PBEsol and RPBE gave single points at those structures on the coarse mesh, stretched to each one's own lattice (for r²SCAN+rVV10 only to first order, by the pressure), and take r²SCAN's correction for the mesh and its force constants. Each relaxed its own gases and elements.", "search": "Between them the potentials found 12 forms and tried 147 paths. r²SCAN's runs on those that could matter numbered 21 for single points, 2 for relaxations and 4 for searches for saddles. Each new saddle that converged was followed down to its ends. Twenty random cases were searched again, harder and from another seed but with the same potentials. They gave no path that was over 0.02 eV (1%) lower. The guest may push out a host atom that stays near, but the crystal has no other defect. In a real film, grain boundaries are often much faster than the lattice.", "definitions": "A migration barrier is the highest saddle of the lowest path found on which the guest can travel without end in those directions, over its lowest form. Directions are on the conventional cell's three axes. The diffusivity is a lone interstitial's, from harmonic transition-state theory for each hop found, summed over the crystal's network of them. It counts only the guest's own vibrations, and leaves out the host's, tunnelling, recrossing, expansion, melting and changes of phase. The theory fails where a barrier is under a few kT, and an error of 0.1 eV is 0.75 decades at 400 °C. The activation energy and D₀ are those of the tangent to ln D against 1/kT. The permeability is the interstitials' steady flux times a film's thickness, with 1 bar of each named gas on one side and no guest on the other. It assumes a dilute solution, surfaces in equilibrium with the gases, and that no compound of the guest forms, so under a reactive gas it's only a coefficient, to be scaled down to the guest's real activity. A relaxation volume is the defect's swelling of the crystal at a fixed shape: the rise in the cell's pressure times its volume, over the bulk modulus for an even scaling of the perfect crystal. A free crystal's can differ much where the crystal is anisotropic or its atoms shift under pressure, and a small one even in sign. The strain energy is roughly what the even swelling would release, and hasn't been taken off.", "known_errors": "The main method was set against measurements of B, C, N or O in compounds: 1 of its activation energies was off by 8% (0.17 eV too high). That had too few cases for a verdict. Any other quantity here is unchecked. In tests, a still finer mesh moved barriers by up to 0.04 eV (3%) in eight cases, harder datasets at 600 eV by up to 0.01 eV (1%) in six, and a self-consistent density by as much in five. The fine mesh's own correction can be 0.2 eV (about 10%), so the path that the coarse one chose may not be quite the lowest. The cell's size wasn't tested. Relaxation volumes come from the coarse mesh, and were up to 12% off for five interstitials, and probably about 20% for copper's vacancy, though one doubtful test gave 50%. A hop that seemed to lie well under the highest had only one single point, which can miss its top.", "doubts": ["In tests with spin in another program, r²SCAN gave this crystal moments, alone or around a vacancy, which are probably an error of that functional. These runs leave them out."], "host": {"name": "TiAl", "structure": "CuAu type", "space_group": "P4/mmm (123)", "r²SCAN lattice constants, Å": [2.812, 2.812, 4.065], "r²SCAN bulk modulus, under a uniform stretch with no relaxation, GPa": 121, "supercell": "96 sites, about 11 Å or more from their images", "formation energy, eV per atom": {"r²SCAN": -0.45, "r²SCAN+rVV10": -0.45, "PBEsol": -0.41, "RPBE": -0.4}, "r²SCAN mean Bader charges, e": {"Ti": 0.76, "Al": -0.76}}, "traps": "In r²SCAN, the Al vacancy binds this guest by 1.46 eV. That vacancy isn't a plain one: with the guest a host atom takes another element's site. In r²SCAN, the Ti vacancy binds this guest by 0.50 eV. Such traps lower the effective diffusivity, but not the steady permeation by interstitials.", "values": {"migration barrier within the (0 0 1) plane, eV": {"static": {"r²SCAN": 1.33, "r²SCAN+rVV10": 1.33, "PBEsol": 1.22, "RPBE": 1.18}, "with zero-point energies": {"r²SCAN": 1.29, "r²SCAN+rVV10": 1.29, "PBEsol": 1.19, "RPBE": 1.15}}, "migration barrier in all three dimensions, eV": {"static": {"r²SCAN": 1.35, "r²SCAN+rVV10": 1.37, "PBEsol": 1.39, "RPBE": 1.2}, "with zero-point energies": {"r²SCAN": 1.33, "r²SCAN+rVV10": 1.36, "PBEsol": 1.37, "RPBE": 1.18}}, "agreement": "r²SCAN, r²SCAN+rVV10, PBEsol and RPBE put the lowest static barrier from 1.18 to 1.33 eV, a spread of 11% of r²SCAN's value.", "diffusivity in the fastest direction": {"direction, in r²SCAN at 400 °C": "All lie within 0.2 decades.", "log₁₀ D, with D in m²/s": {"100 °C": {"r²SCAN": -23.9, "r²SCAN+rVV10": -23.9, "PBEsol": -22.6, "RPBE": -21.9}, "400 °C": {"r²SCAN": -15.9, "r²SCAN+rVV10": -15.9, "PBEsol": -15.3, "RPBE": -14.8}, "800 °C": {"r²SCAN": -12.1, "r²SCAN+rVV10": -12.2, "PBEsol": -11.8, "RPBE": -11.4}}, "activation energy at 400 °C, eV": {"r²SCAN": 1.35, "r²SCAN+rVV10": 1.33, "PBEsol": 1.22, "RPBE": 1.2}, "log₁₀ D₀ at 400 °C, with D₀ in m²/s": {"r²SCAN": -5.8, "r²SCAN+rVV10": -6.0, "PBEsol": -6.1, "RPBE": -5.8}}, "diffusivity in the slowest direction": {"direction, in r²SCAN at 400 °C": "All lie within 0.2 decades.", "log₁₀ D, with D in m²/s": {"100 °C": {"r²SCAN": -24.0, "r²SCAN+rVV10": -24.3, "PBEsol": -24.5, "RPBE": -22.0}, "400 °C": {"r²SCAN": -15.9, "r²SCAN+rVV10": -16.1, "PBEsol": -16.2, "RPBE": -14.8}, "800 °C": {"r²SCAN": -12.2, "r²SCAN+rVV10": -12.2, "PBEsol": -12.3, "RPBE": -11.5}}, "activation energy at 400 °C, eV": {"r²SCAN": 1.33, "r²SCAN+rVV10": 1.37, "PBEsol": 1.39, "RPBE": 1.18}, "log₁₀ D₀ at 400 °C, with D₀ in m²/s": {"r²SCAN": -6.0, "r²SCAN+rVV10": -5.8, "PBEsol": -5.8, "RPBE": -6.0}}, "log₁₀ of the permeability in the fastest direction, in atoms m⁻¹ s⁻¹": {"under O₂": {"100 °C": {"r²SCAN": 49.4, "r²SCAN+rVV10": 50.9, "PBEsol": 51.6, "RPBE": 42.8}, "400 °C": {"r²SCAN": 35.5, "r²SCAN+rVV10": 36.3, "PBEsol": 36.6, "RPBE": 31.8}, "800 °C": {"r²SCAN": 29.1, "r²SCAN+rVV10": 29.6, "PBEsol": 29.7, "RPBE": 26.9}}, "under H₂O and H₂": {"100 °C": {"r²SCAN": 21.1, "r²SCAN+rVV10": 22.6, "PBEsol": 21.2, "RPBE": 16.0}, "400 °C": {"r²SCAN": 21.0, "r²SCAN+rVV10": 21.7, "PBEsol": 20.9, "RPBE": 18.2}, "800 °C": {"r²SCAN": 21.1, "r²SCAN+rVV10": 21.5, "PBEsol": 21.0, "RPBE": 19.3}}}}, "the lowest form, in r²SCAN": {"form": "The guest lies 1.58 Å from the nearest site, which is one of Al.", "guest's nearest atoms' distances, Å": {"Al": [1.82], "Ti": [2.07, 2.07, 2.07, 2.07]}, "guest's Bader charge, e": -1.62, "guest's Bader volume, Å³": 10.5, "quanta of the guest's vibrations, meV": [56, 56, 57], "relaxation volume, Å³": 6.0, "strain energy of the fixed cell, eV": 0.01, "atoms around the guest (x y z from it, Å)": "Al 0.00 0.00 1.82; Ti -1.43 -1.43 -0.45; Ti -1.43 1.43 -0.45; Ti 1.43 -1.43 -0.45; Ti 1.43 1.43 -0.45; Al 0.00 0.00 -2.64; Al -2.85 0.00 1.61; Al 2.85 0.00 1.61; Al 0.00 2.85 1.61; Al 0.00 -2.85 1.61"}, "the highest saddle for travel within the (0 0 1) plane, in r²SCAN": {"on a hop in which": "the guest moves 1.99 Å", "form": "The guest lies 1.71 Å from the nearest site, which is one of Al.", "guest's nearest atoms' distances, Å": {"Al": [1.89, 2.05, 2.05, 2.38], "Ti": [2.04, 2.04]}, "guest's Bader charge, e": -1.82, "guest's Bader volume, Å³": 11.4, "quanta of the guest's vibrations across the path, meV": [41, 56], "relaxation volume, Å³": 5.2, "strain energy of the fixed cell, eV": 0.01, "atoms around the guest (x y z from it, Å)": "Al -1.33 -1.33 0.00; Ti 0.18 0.18 -2.03; Ti 0.18 0.18 2.03; Al 1.65 -1.22 0.00; Al -1.22 1.65 0.00; Al 1.68 1.68 0.00; Ti -2.67 0.19 -2.09; Ti 0.19 -2.67 -2.09; Ti -2.67 0.19 2.09; Ti 0.19 -2.67 2.09"}, "the highest saddle for travel in all three dimensions, in r²SCAN": {"on a hop in which": "the guest moves 1.67 Å", "form": "The guest lies 1.42 Å from the nearest site, which is one of Al.", "guest's nearest atoms' distances, Å": {"Al": [1.75, 2.1], "Ti": [1.95, 1.95]}, "guest's Bader charge, e": -1.61, "guest's Bader volume, Å³": 11.4, "quanta of the guest's vibrations across the path, meV": [50, 84], "relaxation volume, Å³": 9.9, "strain energy of the fixed cell, eV": 0.02, "atoms around the guest (x y z from it, Å)": "Al 0.00 -1.07 -1.39; Ti -1.47 0.55 1.16; Ti 1.47 0.55 1.16; Al 0.00 1.83 -1.03; Ti -1.42 -2.31 0.97; Ti 1.42 -2.31 0.97; Al -2.85 -0.95 -1.11; Al 2.85 -0.95 -1.11; Al 0.00 -0.96 3.06"}, "path": {"about": "These hops can be repeated without end, with any steps between forms that differ by under 0.35 Å, which are taken to have no barrier and aren't listed. Energies here are r²SCAN's with the quicker settings, which can be 0.1 eV or more off, over form A, which is the lowest. A form with no energy wasn't fully relaxed in DFT, and its shape may be a learned potential's. A is in none of these hops, so the barrier includes their forms' height over it, and reaching them from A may cost more.", "forms": {"A": {"energy, eV": 0.0, "form": "The guest lies 1.58 Å from the nearest site, which is one of Al.", "guest's nearest atoms' distances, Å": {"Al": [1.82], "Ti": [2.07, 2.07, 2.07, 2.07]}}, "B": {"energy, eV": null, "form": "The guest lies 1.56 Å from the nearest site, which is one of Al.", "guest's nearest atoms' distances, Å": {"Al": [1.79, 1.79], "Ti": [1.98, 1.98]}}, "C": {"energy, eV": 0.9, "form": "The guest lies 1.41 Å from the nearest site, which is one of Al.", "guest's nearest atoms' distances, Å": {"Al": [1.77, 1.77]}}}, "hops": [{"from": "B", "to": "C", "top, eV": null, "note": "No saddle was shown to join these forms. The path is a learned potential's or a straight one, which DFT checked only by single points."}, {"from": "C", "to": "C", "in which": "the guest moves 1.99 Å", "top, eV": 1.28}, {"from": "C", "to": "B", "top, eV": null, "note": "No saddle was shown to join these forms. The path is a learned potential's or a straight one, which DFT checked only by single points."}]}, "run_times": ["a perfect crystal, relaxed in r²SCAN in VASP, 4 runs (1 to 2 atoms): 39 to 251 s each on 32 vCPUs (AMD EPYC).", "a perfect crystal, relaxed in PBEsol in VASP, 3 runs (1 to 2 atoms): 27 to 151 s each on 32 vCPUs (AMD EPYC, Intel Xeon).", "a perfect crystal, relaxed in RPBE in VASP, 3 runs (1 to 2 atoms): 27 to 138 s each on 32 vCPUs (AMD EPYC).", "a perfect crystal, relaxed in r²SCAN+rVV10 in VASP, 3 runs (1 to 2 atoms): 52 to 262 s each on 32 vCPUs (AMD EPYC).", "a reference gas, relaxed in r²SCAN in VASP, with its vibrations, 3 runs (2 to 3 atoms): 197 to 478 s each on 16 vCPUs (AMD EPYC).", "a reference gas, relaxed in PBEsol in VASP, with its vibrations, 3 runs (2 to 3 atoms): 195 to 297 s each on 16 vCPUs (AMD EPYC, Intel Xeon).", "a reference gas, relaxed in RPBE in VASP, with its vibrations, 3 runs (2 to 3 atoms): 90 to 297 s each on 16 vCPUs (AMD EPYC, Intel Xeon).", "a reference gas, relaxed in r²SCAN+rVV10 in VASP, with its vibrations, 3 runs (2 to 3 atoms): 550 to 1,077 s each on 16 vCPUs (AMD EPYC).", "single points in r²SCAN and r²SCAN+rVV10 in VASP, with Bader charges by critic2, and r²SCAN's levels on the fine mesh, 4 runs (96 to 97 atoms): 2,918 to 6,187 s each on 32 vCPUs (AMD EPYC, Intel Xeon).", "a PBEsol single point in VASP, on the coarse mesh, 4 runs (96 to 97 atoms): 425 to 613 s each on 16 vCPUs (AMD EPYC).", "a RPBE single point in VASP, on the coarse mesh, 4 runs (96 to 97 atoms): 529 to 672 s each on 16 vCPUs (AMD EPYC).", "a search for forms and paths with the learned potential PET-MAD-S 1.6, which only proposes structures (97 atoms): 1,042 s on 8 vCPUs (AMD EPYC).", "a search for forms and paths with the learned potential PET-OMat-S 1.0, which only proposes structures (97 atoms): 1,114 s on 8 vCPUs (AMD EPYC).", "the choice of the next runs, with any further paths from the learned potential PET-MAD-S 1.6, 12 runs: 2 to 4 s each on 4 vCPUs (AMD EPYC, Intel Xeon).", "a r²SCAN single point in VASP, to screen a proposed structure, 21 runs (97 atoms): 557 to 2,415 s each on 16 vCPUs (AMD EPYC, Intel Xeon).", "a r²SCAN relaxation in VASP, with the guest's force constants, 2 runs (97 atoms): 1,411 to 3,852 s each on 32 vCPUs (AMD EPYC, Intel Xeon).", "a r²SCAN search for a saddle in VASP, with the guest's force constants and a descent to its ends, 3 runs (97 atoms): 2,307 to 7,663 s each on 32 vCPUs (AMD EPYC).", "a r²SCAN search for a saddle in VASP, from an elastic band, with the guest's force constants and a descent to its ends (97 atoms): 11,276 s on 32 vCPUs (AMD EPYC).", "PBEsol single points in VASP, with and without spin, 2 runs (97 atoms): 1,628 to 1,752 s each on 16 vCPUs (AMD EPYC, Intel Xeon)."]}